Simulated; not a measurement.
{"formula": "Fr2LiLaI6", "space_group": "Fm-3m", "property": "band gap", "method": {"name": "HSE06, without phonons or spin–orbit coupling, but for the values that name the coupling", "program": "dft"}, "notes": ["The change that spin–orbit coupling makes to the gap is from HSE06 made self-consistent with it.", "The remaining notes are on the crystal's structure and ground state.", "Nearly all the compounds of Fr from which the hull is built are copies of like elements' compounds, so a missing competing phase is likelier than usual."], "values": {"band_gap_eV": 4.07, "gap_type": "direct", "valence_top_at": "Γ", "conduction_bottom_at": "Γ", "least_direct_gap_eV": 4.07, "band_gap_with_spin_orbit_eV": 3.82, "least_direct_gap_with_spin_orbit_eV": 3.82}, "structure": {"cell": {"a": 12.121}, "sites": [["Fr", "8c", 0.25, 0.25, 0.25], ["Li", "4a", 0, 0, 0], ["La", "4b", 0.5, 0.5, 0.5], ["I", "24e", 0.2421, 0, 0]], "relaxed_in": "r²SCAN+rVV10", "starting_structure": "a guess, made by putting other elements into another crystal's structure, with its cell estimated from like compounds, by learned potentials and a fit to DFT's volumes"}, "ground_state": {"method": "r²SCAN+rVV10", "program": "dft", "energy_above_hull_meV_per_atom": 3, "band_gap_eV": 3.52, "band_gap_with_spin_orbit_eV": 3.28, "magnetic_order": "none"}, "notes_on_the_results": {"on_the_method": {"known_error": "In our tests on ten ionic halides to which it gave 4 to 6 eV, HSE06 was 1.1 to 2.6 eV narrower than the measured band gap."}}, "run_times": {"this_property": ["HSE06 single point with band energies (10 atoms, 16 k-points, bands at 2 k-points): 15 s on 32 vCPUs (AMD EPYC).", "HSE06 single point with band energies (10 atoms, 2×2×2 k-mesh, bands at 1 k-point): 11 s on 16 vCPUs (Intel Xeon).", "HSE06+SOC single point with band energies (10 atoms, 2×2×2 k-mesh, bands at 1 k-point): 3.2 min on 32 vCPUs (Intel Xeon).", "Together these used 1.9 vCPU-hours."]}}